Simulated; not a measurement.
{"material": "amorphous HfAl₂O₅", "defect": "Lu in place of Hf", "method": "These results are calculated by density functional theory, in the hybrid HSE06 unless a key names another functional. The film is modelled by 6 periodic cells, with no surface, which were chosen from 8 for a low energy and a wide gap. First the learned potential PET-MAD-S 1.6 quenched them from the melt at about 70 K/ps, with springs to keep hot anions from pairing. r²SCAN then aged each by keeping whichever of over 100 local disturbances lowered it, and r²SCAN+rVV10 relaxed it to zero stress. Plain r²SCAN then relaxed its atoms once more. Each site is a random Hf atom of a cell. The film only relaxes about the defect, and isn't melted or annealed with it, so an impurity that was there during growth may be bonded otherwise. Our plane-wave PAW DFT code relaxed each charge at fixed volume and spin, first in r²SCAN (500 eV) from distorted starts and from the neighbouring charges' structures, and then in HSE06 (450 eV) from the best of those, at the k-point (¼, ¼, ¼), with Γ too for the band edges. Spin–orbit coupling and zero-point motion are left out. Charged cells have Kumagai and Oba's correction, and vertical levels that of Gake et al., both in our own code, with the film's dielectric constants from perturbation theory in r²SCAN, at Γ in one to three of its cells.", "known_error": "In our tests, mostly on vacancies, H and main-group guests in oxides and nitrides, a site's thermodynamic level in HSE06 moved by 0.05 eV in VASP at the same structures (root mean square), by 0.2 in a cell four times as large, and by 0.2 with 60% more starts, which moved a mean of six sites by 0.1. Most hardly moved, and a few by 1 eV or more. Those starts moved HSE06's vertical levels by 0.4 eV, and formation energies in both HSE06 and r²SCAN by 0.2, apart from two sites in Si₃N₄. Where we compared them, HSE06's gaps of such cells lay from about 1.5 eV under measured ones (SiO₂ and AlN) to about 1 over (Nb₂O₅), so whether a level near an edge is in a real film's gap isn't settled.", "check_against_measurements": "In HSE06, eleven vertical levels in amorphous oxides were 0.9 eV from measured absorption, photoemission and detrapping energies (root mean square), which misses our bar of 0.6, though an absorption also has the attraction that these leave out. The error in a change was 1.2 eV, against 2.1 for predicting none. HSE06's thermodynamic levels in two silicate glasses failed against redox potentials in melts: under 80% of pairs were in order, and changes were worse than predicting none. A melt compensates each charge and these cells don't, and the errors follow the defect's charge, by about 1 eV for each unit.", "definitions": "A level is the Fermi level at which two relaxed charges are equal in energy, whatever barrier lies between them. A vertical level keeps the atoms of its first charge, and has no attraction between electron and hole. Each method's edges are its own highest filled and lowest empty levels of the same cell with nothing added. They can be tail states, and they and the film's own traps can lie on the miscoordinated atoms that a fast quench leaves. U is the level at which a charge gains an electron less that at which it loses one. It is given only at sites where every carrier is on or beside the defect, and the spin on the Lu changes in both steps with no bond between anions made or broken, so its mean needn't be the difference of the mean levels. A carrier counts as spread if under about half of it lies in a sphere of 15 atoms' volume. So small a cell can't hold a shallow, hydrogen-like state. A state with no unpaired electron is spin-restricted. Each method has its own state of each charge, which is the lowest that it found, except that one with a spread carrier has to be 0.7 eV lower to count, and one with a carrier trapped elsewhere 0.5 eV. Charges that weren't tried can be lower, as the film itself can trap further carriers. A bond is any contact within 0.45 Å of the covalent radii's sum that no third atom bridges at over 80°. Formation energies have the Fermi level at the method's own valence edge, and exchange atoms with hcp Lu and hcp Hf. They leave out what the glass itself gained, where undoing the defect shows a gain. If the Lu held all the change, its formal valence would be the charge plus 4. An atom's spin or share is that in its Voronoi cell.", "charges_tried": ["0", "−1"], "site": "5 of 6", "place_angstrom": [6.82, 5.94, 7.63], "bonds_of_the_Hf_that_was_there_in_r2scan": "O at 2.03, O at 2.12, O at 2.13, O at 2.13, O at 2.18, O at 2.19, O at 2.36 Å", "the_host_cells_atoms_by_number_of_bonds_in_r2scan": {"Al": {"4": 15, "5": 12, "6": 1}, "Hf": {"5": 1, "6": 10, "7": 3}, "O": {"2": 6, "3": 56, "4": 8}}, "structure_before_relaxing_made_from_the_r2scan_host": {"lattice_angstrom": [[10.618, 0.159, -0.004], [0.159, 11.308, 0.23], [-0.005, 0.229, 10.898]], "positions_angstrom": {"Al1": [0.99, 9.96, 5.15], "Al2": [2.52, 11.26, 3.13], "Al3": [4.6, 9.72, 4.42], "Al4": [9.24, 10.96, 9.61], "Al5": [4.25, 2.27, 3.97], "Al6": [3.45, 5.4, 7.94], "Al7": [0.37, 10.29, 1.71], "Al8": [7.95, 9.86, 1.03], "Al9": [1.33, 5.86, 6.26], "Al10": [2.02, 4.98, 10.68], "Al11": [8.77, 0.58, 6.3], "Al12": [4.76, 6.37, 10.6], "Al13": [8.96, 1.45, 0.62], "Al14": [5.3, 5.09, 2.77], "Al15": [1.32, 0.73, 10.4], "Al16": [6.18, 1.04, 2.01], "Al17": [0.28, 8.64, 10.12], "Al18": [4.34, 3.21, 1.13], "Al19": [1.11, 1.17, 5.49], "Al20": [1.08, 3.37, 8.15], "Al21": [9.32, 8.65, 3.55], "Al22": [3.36, 9.65, 9.55], "Al23": [10.14, 5.83, 8.77], "Al24": [3.46, 7.29, 4.1], "Al25": [6.49, 0.38, 4.96], "Al26": [2.28, 7.64, 0.85], "Al27": [2.99, 8.5, 6.92], "Al28": [2.62, 1.19, 8.22], "Hf29": [7.99, 7.47, 10.2], "Hf30": [9.93, 8.75, 7.07], "Hf31": [9.13, 1.92, 3.62], "Hf32": [6.51, 9.34, 7.4], "Hf33": [1.32, 2.82, 2.35], "Hf34": [6.52, 7.05, 4.59], "Hf35": [5.72, 0.67, 9.84], "Hf36": [5.57, 2.73, 7.17], "Hf37": [8.48, 2.88, 8.6], "Hf38": [5.12, 9.12, 1.51], "Hf39": [1.18, 5.87, 3.1], "Hf40": [9.1, 4.32, 5.71], "Hf41": [8.8, 5.41, 2.33], "O42": [9.84, 7.03, 2.91], "O43": [-0.4, 8.75, 5.03], "O44": [10.76, 5.18, 5.09], "O45": [4.16, 9.29, 8.01], "O46": [4.97, 4.94, 0.99], "O47": [6.89, 5.74, 3.03], "O48": [3.45, 5.52, 9.72], "O49": [10.42, 11.64, 10.9], "O50": [6.49, 10.65, 1.79], "O51": [8.18, 5.79, 0.59], "O52": [8.33, 10.14, 6.82], "O53": [2.52, 7.51, 2.63], "O54": [5.89, 7.5, 6.52], "O55": [1.64, 2.17, 9.41], "O56": [6.76, 1.24, 6.45], "O57": [10.59, 6.75, 7.27], "O58": [5.05, 4.78, 7.62], "O59": [10.23, 1.65, 1.87], "O60": [4.64, 5.96, 4.13], "O61": [2.31, 4.28, 3.22], "O62": [3.49, 8.68, 5.24], "O63": [6.07, 6.77, 9.51], "O64": [2.81, 6.82, 7.22], "O65": [4.97, 3.37, 2.82], "O66": [10.62, 11.42, 5.97], "O67": [7.7, 8.43, 4.06], "O68": [5.77, 10.23, 5.6], "O69": [8.99, 0.97, 8.14], "O70": [7.84, 5.96, 5.76], "O71": [7.95, 7.96, 8.06], "O72": [8.13, 0.37, 4.42], "O73": [9.1, 2.97, 10.39], "O74": [4.14, 7.57, 0.55], "O75": [10.39, 9.83, 8.73], "O76": [0.83, 8.78, 0.91], "O77": [2.26, -0.05, 4.84], "O78": [2.14, 8.4, 9.92], "O79": [8.38, 5.52, 8.87], "O80": [8.55, 3.84, 3.77], "O81": [9.14, 2.3, 5.74], "O82": [1.06, 10.2, 3.36], "O83": [5.16, 8.28, 3.45], "O84": [6.88, 8.38, 0.8], "O85": [0.81, 4.68, 9.48], "O86": [9.29, 9.92, 2.24], "O87": [1.63, 1.9, 6.98], "O88": [1.64, 6.0, 0.91], "O89": [4.33, 1.43, 8.38], "O90": [7.76, 1.75, 1.97], "O91": [5.18, 1.71, 0.68], "O92": [10.57, 4.48, 2.12], "O93": [4.48, 10.43, 10.74], "O94": [1.75, 0.12, 1.15], "O95": [4.0, 10.35, 2.89], "O96": [7.82, 0.41, 10.65], "O97": [10.08, 7.26, 9.83], "O98": [0.55, 2.11, 4.11], "O99": [2.31, 11.07, 9.36], "O100": [10.04, 3.94, 7.63], "O101": [2.12, 4.47, 7.22], "O102": [8.93, 9.39, 10.57], "O103": [7.35, 3.9, 7.08], "O104": [2.63, 3.32, 0.68], "O105": [5.53, 1.03, 3.66], "O106": [4.38, 2.61, 5.63], "O107": [2.01, 6.57, 4.81], "O108": [2.95, 1.66, 2.95], "O109": [6.58, 10.49, 9.0], "O110": [6.56, 2.34, 9.05], "O111": [1.36, 9.09, 6.71], "Lu112": [6.82, 5.94, 7.63]}}, "gap_in_hse06_ev": 5.74, "gap_in_r2scan_ev": 4.64, "levels": [{"charges": "0/−1", "above_valence_edge_in_hse06_ev": 0.81, "below_conduction_edge_in_hse06_ev": 4.93, "above_valence_edge_in_r2scan_ev": 0.14, "notes_on_hse06": ["Here the spin changes on the atoms beside the Lu, and hardly on the Lu itself."]}], "vertical_levels": [{"from_charge": "0", "to_charge": "−1", "above_valence_edge_in_hse06_ev": 2.63, "below_conduction_edge_in_hse06_ev": 3.11}], "states_in_hse06": [{"charge": "0", "unpaired_electrons": 1, "carriers": "on or beside the defect", "lowest_of_the_charges_tried_at_fermi_levels": "below 0.81 eV", "formation_energy_in_r2scan_ev": 2.58, "bonds_of_the_added_Lu": "O at 2.14, O at 2.18, O at 2.19, O at 2.25, O at 2.26, O at 2.27, O at 2.59 Å", "atoms_with_most_spin": [{"atom": "O79", "spin": 0.53, "from_the_added_atom_angstrom": 2.1, "bonds": "Al at 1.80, Lu at 2.14, Hf at 2.22 Å"}, {"atom": "O71", "spin": 0.41, "from_the_added_atom_angstrom": 2.6, "bonds": "Hf at 2.20, Hf at 2.26, Hf at 2.31, Lu at 2.59 Å"}], "other_minima": [{"uncorrected_energy_over_this_in_hse06_ev": 0.4, "unpaired_electrons": 1}, {"uncorrected_energy_over_this_in_hse06_ev": 0.83, "unpaired_electrons": 1}], "unpaired_electrons_tried_in_either_method": [1], "starts": {"HSE06": 3, "r²SCAN": 9}, "largest_force_ev_per_angstrom": 0.03, "relaxed_positions_of_atoms_that_moved_over_0.15_angstrom": {"Hf37": [8.46, 2.68, 8.44], "O58": [4.89, 4.59, 7.66], "O69": [9.03, 0.81, 8.08], "O73": [9.08, 2.92, 10.24], "O79": [8.41, 5.87, 8.78], "Lu112": [6.63, 5.91, 7.59]}}, {"charge": "−1", "unpaired_electrons": 0, "lowest_of_the_charges_tried_at_fermi_levels": "above 0.81 eV", "formation_energy_in_r2scan_ev": 2.72, "correction_included_in_hse06_ev": 0.17, "bonds_of_the_added_Lu": "O at 2.16, O at 2.22, O at 2.23, O at 2.26, O at 2.27, O at 2.28, O at 2.44 Å", "unpaired_electrons_tried_in_either_method": [0], "starts": {"HSE06": 1, "r²SCAN": 7}, "largest_force_ev_per_angstrom": 0.035, "relaxed_positions_of_atoms_that_moved_over_0.15_angstrom": {"Hf37": [8.47, 3.04, 8.68]}}]}